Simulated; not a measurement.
{"formula": "BiSbI6", "space_group": "C2", "property": "effective masses", "method": {"name": "r²SCAN+rVV10 without spin–orbit coupling or phonons, as the bare bands' conductivity masses, averaged over each edge's carriers at 300 K", "program": "The DFT code and BoltzTraP2 26.3.1", "known_error": "Without spin–orbit coupling, masses in compounds of Tl, Pb, Bi, Po or At can be far off, and in our tests on two lead chalcogenides were about four times the measured ones or more."}, "notes": ["The layers lie in the ab plane.", "A carrier's mass is the harmonic mean over directions.", "The distance to the next band is the least at one k-point, among the states within 0.1 eV of the edge.", "Spin–orbit coupling on its heavy atoms can change the masses markedly.", "Coordinates of k are in the reciprocal axes of the conventional cell.", "The remaining notes are on the crystal's structure and ground state.", "Without spin–orbit coupling, the gap in r²SCAN+rVV10 of a compound of Pb, Bi or Po can be far wider than the real one, as it is in PbTe and Bi₂Te₃.", "With spin–orbit coupling a gap in r²SCAN+rVV10 is usually too narrow, so it needn't be nearer the real one than the gap without."], "values": {"electron_mass_mₑ": 0.78, "electron_masses_by_direction_mₑ": {"at 9° from a": 0.6, "along b": 0.82, "at 9° from the normal to the ab plane": 1.0}, "electron_mass_within_layers_mₑ": 0.7, "electron_density_of_states_mass_mₑ": 1.6, "effective_density_of_conduction_states_at_300_K_per_cm3": 5.1e+19, "conduction_bottom_at": "zone-boundary point k = (0, 0, 0.5)", "distance_to_the_next_conduction_band_eV": 0.09, "hole_mass_mₑ": 1.6, "hole_masses_by_direction_mₑ": {"at 10° from [101]": 0.86, "along b": 2.2, "at 11° from [10−1]": 4.6}, "hole_mass_within_layers_mₑ": 1.7, "hole_density_of_states_mass_mₑ": 4.1, "effective_density_of_valence_states_at_300_K_per_cm3": 2.1e+20, "valence_top_at": "zone-boundary point k = (0, 0, 0.5)", "distance_to_the_next_valence_band_eV": 0.27}, "structure": {"cell": {"a": 7.478, "b": 12.958, "c": 7.411, "beta": 109.47}, "sites": [["Bi", "2a", 0, 0, 0], ["Sb", "2a", 0, 0.6665, 0], ["I", "4c", 0.2464, 0.8306, 0.2604], ["I", "4c", 0.2444, 0.6667, 0.7459], ["I", "4c", 0.2476, 0.5033, 0.2554]], "relaxed_in": "r²SCAN+rVV10", "starting_structure": "a calculated one from the Open Quantum Materials Database"}, "ground_state": {"method": "r²SCAN+rVV10", "program": "dft", "energy_above_hull_meV_per_atom": 2, "magnetic_order": "none"}, "run_times": {"this_property": ["r²SCAN+rVV10 single point with band energies, 6 runs (8 atoms, 3×3×3 k-mesh): from 15 s (bands at 73 k-points) to 38 s (bands at 260 k-points) on 16 vCPUs (Intel Xeon), summing to 2.8 min.", "r²SCAN+rVV10 single point with band energies (8 atoms, 3×3×3 k-mesh, bands at 1 k-point): 13 s on 4 vCPUs (Intel Xeon).", "BoltzTraP2, band interpolation and Boltzmann transport (8 atoms, 5 bands, 632 irreducible k-points): 35 s on 4 vCPUs (AMD EPYC).", "Together these used 48 vCPU-minutes."]}}